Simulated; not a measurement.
{"formula": "MgV2O5", "space_group": "Cmcm", "property": "barrier to an ion's migration", "of": {"ion": "Mg", "charge": 2, "mechanism": "vacancy", "path": "the easiest that leads in all three directions"}, "method": {"name": "r²SCAN+U (U = 1 eV on V) in a supercell, on paths from nudged elastic bands in the learned potential PET-OMat", "program": "The DFT code, with UPET 0.3.1 and ASE 3.30 for the paths"}, "notes": ["The barrier is the least energy, above the lowest form of one isolated vacancy, at which the hops that were found join into one network in three directions. The energy to make the vacancy, its binding to other defects, and zero-point motion are left out.", "The supercell has 96 atoms and repeats every 10.5 Å, with the crystal's lattice held. The vacancy is made by removing Mg²⁺, against a uniform background charge, so no polaron goes with it.", "The potential's own figures come from structures that the learned potential PET-OMat relaxed and DFT didn't. The potential was trained on PBE, and has no notion of charge.", "The search follows a limited number of forms and hops, and can miss a lower path.", "Fixed settings of the search for hops, unless a run says otherwise: BFGS relaxes the defect's forms to 0.015 eV/Å or for 150 steps, whichever comes first. Each hop is first relaxed halfway along, in up to 5 of the roomiest ways past the atoms in between. Only hops that may bear on a barrier, and a few more, get a band, by one of those ways. Another way gets one only if its middle lies below that band's top, so a lower way can be missed. A band starts with 5 to 9 images between its ends, and has springs of 1 eV/Å² and the improved tangent. FIRE moves it to 0.3 eV/Å or for 25 steps, and then, with its top image climbing and looser limits for the others, to 0.04 eV/Å or for 80 steps. A band that passes a resting place is split there. A top image that hasn't settled is then moved on its own, by BFGS. A hop is given up if its ends relax to other places, if over 0.12 eV/Å is left on its top image, or if an atom jumps over 2.2 Å between images. In a larger cell BFGS relaxes each form and saddle to 0.01 eV/Å or for 110 steps, with a saddle kept from moving along its band. Any band still running 120 minutes into the search is stopped, and so is any relaxation at 180 minutes.", "Fixed settings of DFT's correction of a hop: it takes up to 10 quasi-Newton steps, which start from the potential's force constants and move no atom over 0.2 Å. They end once the next is predicted to change the energy by under 0.02 eV, or 0.06 after the last that is allowed, and that change is added. A saddle whose first forces reach 0.15 eV/Å (rms) is also tested by a step off it, if any step is left.", "The remaining notes are on the crystal's structure and ground state.", "r²SCAN+U can choose the wrong magnetic order, or give one to a crystal that really has none.", "A U can give moments to a compound with one d electron that really has none, as it does the metal SrVO₃, and VO₂, whose ions really pair."], "caution": "Some of these results are doubtful; see the notes after them.", "structure": {"cell": {"a": 3.673, "b": 9.99, "c": 11.019}, "sites": [["Mg", "4c", 0, 0.1114, 0.25], ["V", "8f", 0, 0.1998, 0.5971], ["O", "4c", 0, 0.6982, 0.25], ["O", "8f", 0, 0.0408, 0.6273], ["O", "8f", 0, 0.2363, 0.078]], "relaxed_in": "r²SCAN+U (U = 1 eV on V)", "starting_structure": "a calculated one from the Materials Project"}, "values": {"barrier_in_all_three_directions_eV": 3.62, "hops_calculated_in_DFT": [{"between": "two Mg sites", "length_Å": 5.32, "direction": "along ⟨110⟩", "saddle_above_the_lowest_form_eV": 3.62}], "neighbours_of_the_moving_ion": {"at_the_limiting_saddle": "6 O at 2.10 to 2.41 Å, 2 more O at 2.54 Å and 4 V at 2.56 to 2.64 Å", "nearest_other_atom_there": "Mg at 3.50 Å", "nearest_O_there_had_they_not_moved": "2.08 to 2.63 Å", "nearest_O_when_it_is_on_its_lattice_site": "6 at 2.03 to 2.27 Å"}, "by_the_learned_potential_alone": {"barrier_in_all_three_directions_without_size_correction_eV": 3.62, "energies_along_the_limiting_hop_without_size_correction_eV": [0.01, 0.83, 1.75, 1.87, 2.5, 3.13, 3.47, 3.62, 2.83, 0.76, 0.01], "limiting_hop_bows_by_Å": 1.0}}, "ground_state": {"method": "r²SCAN+U", "program": "dft", "energy_above_hull_meV_per_atom": 20, "magnetic_order": "antiferromagnetic"}, "notes_on_the_results": {"notes": ["The path also needs 1 other kind of hop, with a lower saddle, which this calculation left to the potential.", "The barrier isn't corrected for the strain between the defect and its periodic copies, which is often worth 0.1 eV. The potential's correction, from a cell of 288 atoms (13.8 Å), wasn't applied, since not every form and saddle could be followed into that cell. By a sum over point charges, the charge's interaction with its copies makes the barrier too high by about 2.2 eV divided by the static permittivity, which wasn't calculated.", "The supercell's net moment is 0.0 μB with the vacancy at rest, and 0.0 at the saddle. Each was started from one pattern of spins, and other states of the spins or orbitals, which weren't searched, could shift the barrier.", "On the potential's vacancy and saddle, r²SCAN+U found forces of 0.24 eV/Å (rms). Relaxing them in r²SCAN+U moved atoms by up to 0.09 Å. That took 1 step for the vacancy and 2 steps for the saddle.", "Of 3 candidate hops, the potential has a finished band for each. With no correction for the cell's size, it has the limiting hop's top at 3.62 eV. The lowest hops that this calculation left to the potential are one of 3.67 Å along a, with its top at 0.84 eV; one of 5.94 Å along ⟨012⟩, at 2.82 eV.", "The easiest path, which crosses the crystal along a, takes 0.93 eV with a size correction, by a calculation that rests partly on structures which only the potential relaxed.", "The potential's own barrier is rough, as any over 3 eV is, since a potential learns few cells that are so squeezed. To the potential this lattice is squeezed, with a mean pressure of 5.3 GPa, which can shift its own values. PET-OMat learned the oxides and fluorides of V with a Hubbard U. PET-OMat takes no spins as input, and learned mostly from parallel ones.", "In the supercell the potential has 0.84 eV for the saddle that limits its own easiest path, and on the same structures, with no atom moved, a second potential, MACE-MPA-0, has 0.74 eV."]}, "run_times": {"this_property": ["The learned potential PET-OMat, relaxations and nudged elastic bands for a vacancy's hops, then single points of the smaller cell in MACE-MPA-0 (95 atoms, at least 3 paths, minima and saddles relaxed again with 287 atoms): 21 min on 16 vCPUs (AMD EPYC).", "The learned potential PET-OMat, finite-difference Hessian to precondition DFT's steps, 2 runs (95 atoms): 54 to 73 s each on 4 vCPUs.", "r²SCAN+U single point, 6 runs (95 atoms, 1 k-point, spin-polarised, charged cell): 21 to 30 s each on 16 vCPUs (AMD EPYC), summing to 2.4 min.", "Together these used 6.4 vCPU-hours."]}}